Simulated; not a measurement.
{"formula": "Ca2CuZn5", "space_group": "Cmcm", "property": "plasma frequency and Fermi velocity", "method": {"name": "r²SCAN", "program": "The DFT code and BoltzTraP2 26.3.1", "known_error": "In our tests on 28 metals, its plasma frequencies missed the measured ones by 13% in the median and were mostly too high, most of all in the magnets Fe and FeSn, at 1.7 and 2.6 times the measured."}, "notes": ["BoltzTraP2 interpolated the bands from 2208 irreducible k-points. The sums over the Fermi surface are at 300 K, without spin–orbit coupling. The plasma frequency is Drude's, unscreened. All electrons are taken to have one mean free path λ, which isn't calculated. Correlations that make electrons heavier are left out."], "values": {"plasma_frequency_eV": 4.45, "rms_fermi_velocity_1e5_m_per_s": 5.75, "resistivity_times_mean_free_path_1e-16_ohm_m2": 15.3, "lowest_plasma_frequency_eV": 3.59, "highest_plasma_frequency_eV": 4.96, "resistivity_times_mean_free_path_along_best_axis_1e-16_ohm_m2": 12.8, "resistivity_times_mean_free_path_along_worst_axis_1e-16_ohm_m2": 22.6}, "structure": {"cell": {"a": 4.332, "b": 15.85, "c": 8.885}, "sites": [["Ca", "4a", 0, 0, 0], ["Ca", "4c", 0, 0.1985, 0.25], ["Cu", "4c", 0, 0.5594, 0.25], ["Zn", "4c", 0, 0.4034, 0.25], ["Zn", "8f", 0, 0.1847, 0.6095], ["Zn", "8f", 0, 0.3492, 0.5229]], "relaxed_in": "r²SCAN", "starting_structure": "a calculated one from the Alexandria database"}, "ground_state": {"method": "r²SCAN", "program": "dft", "energy_above_hull_meV_per_atom": 62, "magnetic_order": "none"}, "notes_on_the_results": {"notes": ["The plasma frequency is 4.96 eV along c, 4.69 along a and 3.59 along b, with a root mean square of 4.45. On their own k-mesh, these sums have 0.44 states per eV and atom at the Fermi level.", "The resistivity times λ is 12.8 × 10⁻¹⁶ Ω m² along c, 13.7 along a and 22.6 along b, with a harmonic mean of 15.3."]}, "run_times": {"this_property": ["r²SCAN single point with band energies, 10 runs (16 atoms, 160 k-points): from 29 s (bands at 144 k-points) to 2.6 min (bands at 1,104 k-points) on 16 vCPUs (Intel Xeon), summing to 10 min.", "BoltzTraP2, band interpolation and Boltzmann transport, 5 runs (16 atoms, 10 bands): from 3 s (64 irreducible k-points) to 34 s (2,208 irreducible k-points) on 4 vCPUs (AMD EPYC), summing to 57 s.", "Together these used 2.8 vCPU-hours."]}}